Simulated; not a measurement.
{"formula": "Zn2SnO4", "space_group": "Imma", "property": "point defect", "of": {"defect": "interstitial Zn"}, "method": {"name": "r²SCAN supercell at one k-point, searched from several starting structures in PBEsol, relaxed in VASP, given its energies by single points in our DFT code, corrected for its size, and set against HSE06's band edges", "program": "VASP 6.6.1 for the supercells' structures, with our DFT code for their energies, our DFT code for the band edges and the permittivity, and pydefect 0.10.1 for the correction", "known_error": "This sort of defect wasn't checked systematically, but donors' levels deeper than 0.1 eV were 0.4 eV from measured ones on average, and anion vacancies' 0.6 eV; formation energies were 0.5 eV off for Schottky and Frenkel pairs, nearly all in halides, and a like calculation of neutral oxygen vacancies was 0.8 eV off. All those tests but the oxygen vacancies' had VASP's energies for the supercells, and not our DFT code's. The cells weren't relaxed again in our DFT code, which would usually change the energies only slightly."}, "notes": ["Charges from +2 to 0 were calculated, in a supercell of 84 atoms whose images lie 10.5 Å apart. There, at one mean-value k-point, away from Γ, VASP relaxed seven defect structures with PBEsol, and then, with r²SCAN, the best at each charge that the defect held. A relaxation stops, often at its first step in the second functional, once it is predicted to gain under 4 meV more in the first or 8 meV in the second, and that gain is counted. One that runs out of steps may have up to 50 meV left. The size correction (after Kumagai and Oba) uses a static permittivity of 10.7 to 11.2 by axis.", "Only its likeliest places were calculated, so a lower one may have been missed. Only the nearest neighbours are listed, so longer bonds may be left out. HSE06 often makes so wide a gap too narrow, by a few tenths of an eV or, in the widest, by over 2 eV, so levels may lie further from one edge or both than is given, and one just inside the true gap may be missed. The edges' error also passes into the formation energies of charged states, and of those with a shallow or localised carrier.", "The remaining notes are on the crystal's structure and ground state.", "The gap of an oxide of Zn, Cd, In or tetravalent Sn in r²SCAN is often half the real one."], "caution": "Some of these results are doubtful; see the notes after them.", "structure": {"cell": {"a": 5.996, "b": 6.236, "c": 8.672}, "sites": [["Zn", "4c", 0.25, 0.25, 0.25], ["Zn", "4e", 0, 0.25, 0.641], ["Sn", "4a", 0, 0, 0], ["O", "8h", 0, 0.0168, 0.2348], ["O", "8i", 0.2332, 0.25, 0.0008]], "relaxed_in": "r²SCAN", "starting_structure": "a calculated one from the Materials Project"}, "values": {"host_band_gap_eV": 2.82, "stable_charges": [2, 1, 0], "further_charges_may_be_stable": true, "transition_levels": [{"charges": "+2/+1", "above_valence_band_eV": 2.71, "below_conduction_band_eV": 0.11, "kind": "shallow donor"}, {"charges": "+1/0", "above_valence_band_eV": 2.79, "below_conduction_band_eV": 0.03, "kind": "shallow donor"}], "formation_energy_with_fermi_level_at_valence_band_top_eV": {"+2": -3.05, "+1": -0.34, "0": 2.44}, "formation_energy_with_fermi_level_in_mid_gap_eV": -0.23, "growth_for_these_energies": {"favours_the_defect": "most", "chemical_potentials_from_elements_at_0_K_eV": {"Zn": -0.47}, "in_equilibrium_with": ["the phases into which the crystal would decompose, in its place", "elemental Sn", "solid ZnO from the Materials Project"]}, "opposite_growth": {"chemical_potentials_from_elements_at_0_K_eV": {"Zn": -2.17}, "in_equilibrium_with": ["the phases into which the crystal would decompose, in its place", "O₂ gas at 1000 K and 1 bar", "solid SnO₂ from the Materials Project"], "adds_to_formation_energy_eV": 1.7}}, "ground_state": {"method": "r²SCAN", "program": "our DFT code", "energy_above_hull_meV_per_atom": 19, "magnetic_order": "none"}, "notes_on_the_results": {"notes": ["Aligned by the mean electrostatic potential, HSE06's valence-band top lies 0.95 eV below r²SCAN's, and its conduction-band bottom 0.29 eV above r²SCAN's, whose gap is 1.58 eV with the supercell's settings. These values leave out spin–orbit coupling, which hardly changes the ground state's gap. Unless it is said below, a deep level stays put while those edges move, so its depth changes by that edge's shift.", "The formation energies and levels are from single points in our DFT code with r²SCAN, at the same k-point, on the structures that VASP relaxed: the perfect cell's and the defect's at a charge of +2. The elements' energies are our DFT code's too, as the chemical potentials are. The structures, the spins, the orbitals that decide which states count and the band masses are VASP's. So are r²SCAN's own gap and band edges above.", "The level (+2/+1) is shallow: no deeper state of its electron was found by a search that began in PBEsol, and a hydrogen-like model with a calculated band mass of 0.25 free-electron masses binds it by roughly 0.11 eV. The level (+1/0) is shallow: no deeper state of its electron was found by a search that began in PBEsol, and a hydrogen-like model with a calculated band mass of 0.25 free-electron masses binds it by roughly 0.029 eV.", "At a charge of +2, it has 4 O at 1.90 to 2.13 Å, and one Zn atom has moved 1.4 Å away from it.", "These energies put the crystal 19 meV per atom above its competing phases of other formulas, which is within the functional's error, so it is taken as level with them, which narrows the chemical potentials' range or fixes them. From its element at 0 K, whatever else that would form, it costs 0.47 eV less.", "No run was made at a negative charge, since the search stops where PBEsol shows no level of the defect's own for more electrons, so such a state isn't ruled out.", "O₂ is taken as no richer than at 1000 K and 1 bar, and all else is at 0 K. With the Fermi level less than 1.52 eV above the valence-band top its energy is below zero, so it would form until it had pushed the Fermi level back.", "The remaining notes are on the crystal's structure and ground state.", "Learned potentials relaxed some other structures of this formula and put them higher, and DFT didn't calculate them, so one may still be lower."]}, "run_times": {"this_property": ["Our DFT code, r²SCAN single point, 3 runs: from 7 s (14 atoms, 4×4×4 k-mesh) to 25 s (84 atoms, 1 k-point) on 4 vCPUs, summing to 54 s.", "Our DFT code, HSE06 single point (14 atoms, 4×4×4 k-mesh): 36 s on 16 vCPUs (AMD EPYC).", "Our DFT code, r²SCAN single point with band energies (14 atoms, 5×5×5 k-mesh, bands at 4 k-points): 9 s on 4 vCPUs (AMD EPYC).", "Our DFT code, r²SCAN DFPT Γ-point phonons, permittivity and Born charges with their ground state (14 atoms, 5×5×5 k-mesh, further k-points of its own for the field's response): 59 s on 16 vCPUs (AMD EPYC).", "pydefect, finite-size charge corrections, 6 runs: 2 s each on 4 vCPUs (AMD EPYC), summing to 12 s.", "Its runs, timed or not, include those on the perfect crystal, and any on an element, but not those behind its hull of competing phases."]}}